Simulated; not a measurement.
{"formula": "BaSr2MgSi2O8", "space_group": "P-3m1", "property": "point defect", "of": {"defect": "interstitial H"}, "method": {"name": "HSE06 supercell at one k-point, with the atoms held where r²SCAN left them after a search in PBEsol, and corrected for its size", "program": "VASP 6.6.1, with our DFT code for the band gap and the permittivities, and pydefect 0.10.1 for the correction", "known_error": "Hydrogen's levels were 0.09 eV from measured ones on average in eight semiconductors, though in wide gaps it came out deep where a shallow state is also seen."}, "notes": ["Charges from +1 to −1 were calculated, in a supercell of 84 atoms whose images lie 9.5 Å apart. There, at one mean-value k-point, away from Γ, VASP relaxed eleven defect structures with PBEsol, and then, with r²SCAN, the best at each charge that the defect held. A relaxation stops, often at its first step in the second functional, once it is predicted to gain under 4 meV more in the first or 8 meV in the second, and that gain is counted. One that runs out of steps may have up to 50 meV left. The size correction (after Kumagai and Oba) uses a static permittivity of 9.8 to 18.4 by axis.", "Only its likeliest places were calculated, so a lower one may have been missed. Only the nearest neighbours are listed, so longer bonds may be left out.", "The remaining notes are on the crystal's structure and ground state.", "The gap in r²SCAN is typically 20 to 30% too narrow, by our tests."], "caution": "Some of these results are doubtful; see the notes after them.", "values": {"host_band_gap_eV": 6.66, "stable_charges": [1, -1], "transition_levels": [{"charges": "+1/-1", "above_valence_band_eV": 4.51, "below_conduction_band_eV": 2.15}]}, "structure": {"cell": {"a": 5.495, "c": 7.02}, "sites": [["Ba", "1a", 0, 0, 0], ["Sr", "2d", "1/3", "2/3", 0.3381], ["Mg", "1b", 0, 0, 0.5], ["Si", "2d", "1/3", "2/3", 0.7706], ["O", "2d", "1/3", "2/3", 0.9988], ["O", "6i", 0.1751, 0.8249, 0.6771]], "relaxed_in": "r²SCAN", "starting_structure": "a calculated one from the Materials Project"}, "ground_state": {"method": "r²SCAN", "program": "our DFT code", "energy_above_hull_meV_per_atom": 0, "magnetic_order": "none"}, "notes_on_the_results": {"notes": ["VASP then ran HSE06 on three of the defect's structures and on the perfect cell, with the atoms held. Those are the states that were stable in r²SCAN or might become so, and the hybrid hasn't tested any other charge. The valence-band top is the perfect cell's highest level, moved by r²SCAN's step from its k-point to the true top, and the gap of 6.7 eV is HSE06's by our DFT code.", "As the Fermi level rises through the gap, the defect's charge goes from +1 to −1. (+1/−1) lies 4.51 eV above the valence-band top and 2.15 eV below the conduction-band bottom. It takes more than one electron at once (negative U), and there the charge 0 lies 1.37 eV higher.", "Counting from the valence-band top, the study from r²SCAN's energies, in the same gap, has (+1/−1) at 4.44 eV.", "At a charge of +1, it has 1 O at 1.11 Å. At a charge of −1, it has 1 Si at 1.62 Å and 1 Sr at 2.26 Å.", "HSE06 often makes so wide a gap too narrow, by a few tenths of an eV or, in the widest, by over 2 eV, so levels may lie further from one edge or both than is given, and one just inside the true gap may be missed."]}, "run_times": {"this_property": ["Our DFT code, r²SCAN single point (14 atoms, 72 k-points): 6 s on 4 vCPUs (AMD EPYC).", "Our DFT code, HSE06 single point (14 atoms, 36 k-points): 16 s on 16 vCPUs (AMD EPYC).", "Our DFT code, r²SCAN single point with band energies (14 atoms, 108 k-points, bands at 4 k-points): 10 s on 4 vCPUs (AMD EPYC).", "Our DFT code, r²SCAN DFPT Γ-point phonons, permittivity and Born charges with their ground state (14 atoms, 72 k-points, further k-points of its own for the field's response): 21 s on 16 vCPUs (AMD EPYC).", "pydefect, finite-size charge corrections, 13 runs: 2 to 3 s each on 4 vCPUs, summing to 28 s.", "Its runs, timed or not, include those on the perfect crystal, and the semilocal search for the defect's structures."]}}